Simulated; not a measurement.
{"formula": "Y4Pt2O", "space_group": "P2_1/m", "property": "Bader charges", "method": {"name": "r²SCAN, with Bader's analysis of the density", "program": "our DFT code", "known_error": "In our tests on over 100 crystals, our DFT code's and VASP's mean charges of an element differed by 0.01 e in the median, and by about 0.3 e at most, in perchlorates, where our DFT code's match a calculation with all the electrons."}, "notes": ["Sites are numbered by element in the order of the structure's list, and are given only where an element's atoms differ by 0.05 e or more.", "A Bader charge is not an oxidation state: in a salt it's usually smaller, and in an alloy it also counts how the atoms share the space.", "Our own script averages the atoms' charges, and gives any maximum of the density on a bond between two like atoms of a non-metal or metalloid to those atoms.", "Electrons between the atoms, as in an electride, count as an atom's unless the density has a maximum there.", "The values leave out spin–orbit coupling."], "values": {"mean_charges_e": {"Y": 1.64, "Pt": -2.55, "O": -1.48}, "charges_of_unlike_sites_e": {"Y1": 1.62, "Y2": 1.58, "Y3": 1.68}, "mean_basin_volumes_Å3": {"Y": 17.8, "Pt": 39.5, "O": 13.5}}, "structure": {"cell": {"a": 6.607, "b": 6.846, "c": 7.546, "beta": 106.35}, "sites": [["Y", "2e", 0.0563, 0.25, 0.3775], ["Y", "2e", 0.072, 0.25, 0.9029], ["Y", "4f", 0.4917, 0.0082, 0.2513], ["Pt", "2e", 0.7219, 0.25, 0.0478], ["Pt", "2e", 0.7377, 0.25, 0.5652], ["O", "2e", 0.264, 0.25, 0.1936]], "relaxed_in": "r²SCAN", "starting_structure": "a calculated one from the Alexandria database"}, "ground_state": {"method": "r²SCAN", "program": "our DFT code", "energy_above_hull_meV_per_atom": 71, "magnetic_order": "none"}, "run_times": {"this_property": ["Our DFT code, r²SCAN single point with Bader charges (14 atoms, 280 k-points): 18 s on 16 vCPUs (AMD EPYC)."]}}